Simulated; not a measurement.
{"material": "amorphous Si₆₄B₃₆ oxynitride with 64% N", "nominal_atomic_percent": {"B": 15.13, "N": 37.1, "O": 20.87, "Si": 26.9}, "how_its_cells_were_made": "The learned potential PET-MAD-S 1.6 cooled 6 melts of about 100 atoms (starting temperature 3900 to 4300 K) at 110 to 120 K/ps, with its pressure corrected to DFT's, to 45% of their starting temperature, and then to 300 K in a few ps. VASP, in r²SCAN+rVV10 without spin, then relaxed each glass's atoms and volume at 0 K. Springs kept the hot anions from pairing. So fast a quench leaves more disorder than a real glass has, and the composition may really crystallise or unmix.", "caution": "Some of these results are doubtful; see the notes after them.", "cell": "Number 3 of 6. One cell's values scatter about the glass's.", "atoms_in_the_cell": {"B": 15, "N": 37, "O": 21, "Si": 27}, "structure": {"method": "A learned potential's quench, last relaxed in r²SCAN+rVV10 by our DFT code.", "cubic_cell_side_angstrom": 10.474, "positions_angstrom": {"B": [[2.86, 6.69, 8.96], [0.07, 7.42, 6.67], [7.67, 8.57, 2.32], [1.53, 7.79, 2.72], [1.83, 8.88, 5.83], [4.8, 3.16, 2.61], [10.19, 9.77, 6.53], [6.54, 4.12, 0.99], [6.42, 0.99, 5.43], [1.65, 5.29, 3.94], [10.36, 0.15, 8.94], [6.35, 9.4, 7.28], [8.22, 3.29, 7.93], [9.95, 8.89, 1.91], [3.06, 6.34, 1.94]], "N": [[8.46, 4.05, 6.93], [9.34, 6.08, 4.68], [4.73, 8.4, 3.99], [6.51, 9.37, 2.03], [6.77, 10.37, 8.13], [1.87, 1.33, 3.25], [4.1, 3.77, 9.48], [3.66, 7.64, 1.54], [4.18, 6.57, 6.22], [8.77, 8.13, 1.5], [0.59, 7.94, 1.54], [4.26, 6.61, 9.37], [10.44, 6.56, 10.02], [10.27, 1.61, 4.48], [4.1, 10.45, 2.16], [7.9, 2.17, 8.67], [5.99, 1.13, 0.07], [0.25, 1.22, 9.71], [0.72, 4.23, 3.52], [2.37, 7.93, 9.58], [7.8, 1.19, 5.81], [7.23, 6.39, 6.02], [8.33, 3.67, 4.01], [1.96, 8.99, 3.38], [10.1, 10.11, 2.58], [5.69, 4.34, 5.14], [1.44, 7.56, 6.25], [10.03, 6.2, 7.28], [7.67, 8.42, 3.81], [2.08, 5.77, 8.15], [0.82, 9.9, 5.56], [5.83, 8.69, 6.38], [4.83, 9.45, 10.1], [9.7, 0.23, 7.56], [4.3, 2.53, 3.8], [2.07, 6.4, 3.0], [5.95, 3.87, 2.32]], "O": [[9.38, 5.45, 1.99], [7.57, 3.32, 0.59], [8.49, 0.8, 0.6], [6.12, 5.1, 0.14], [5.82, 5.02, 7.85], [3.16, 9.2, 5.97], [3.77, 3.35, 6.68], [0.01, 4.03, 9.02], [5.47, 1.71, 6.08], [3.36, 5.15, 1.29], [0.01, 9.29, 9.45], [8.0, 1.27, 3.11], [1.72, 3.26, 0.29], [6.01, 0.24, 4.39], [2.0, 2.56, 8.25], [2.07, 5.19, 5.23], [7.0, 5.95, 3.36], [3.89, 2.65, 1.57], [10.17, 2.34, 1.96], [4.28, 1.25, 8.39], [9.68, 8.49, 6.65]], "Si": [[0.8, 0.04, 3.92], [5.47, 10.26, 1.05], [3.93, 8.02, 10.34], [9.56, 4.83, 3.53], [6.18, 9.27, 3.74], [8.14, 0.87, 7.49], [7.53, 1.87, 10.35], [0.88, 2.67, 9.43], [5.38, 0.34, 9.14], [8.76, 5.57, 6.34], [9.75, 6.73, 1.11], [0.37, 5.56, 8.63], [2.49, 6.19, 6.47], [8.63, 1.96, 4.48], [7.8, 6.87, 4.46], [3.58, 8.89, 2.82], [0.8, 8.09, 10.12], [9.21, 1.01, 2.03], [5.71, 5.63, 6.33], [6.77, 4.39, 3.77], [4.42, 8.2, 5.66], [0.63, 2.53, 3.32], [3.43, 1.41, 2.79], [3.57, 2.71, 8.18], [5.12, 5.16, 9.31], [4.73, 2.97, 5.42], [3.2, 3.77, 0.46]]}}, "density": {"method": "The volume that VASP's r²SCAN+rVV10 gave after the learned potential's quench.", "known_error": "It was 4% from the measured density (root mean square) in 45 oxide glasses and dense films.", "g_per_cm3": 2.56}, "thermal_conductivity": {"method": "Calculated by the harmonic theory of Allen and Feldman, in r²SCAN+rVV10 without spin, by our plane-wave PAW DFT code. That relaxed the cell's atoms again at its volume, to 0.003 eV/Å, and found its force constants by perturbation theory, at 500 eV and Γ. They were interpolated to 4×4×4 wavevectors, with the long-ranged forces of the Born charges. A mode's diffusivity sums its couplings to the others by the heat flux, and we gave that sum's delta function a Gaussian's standard deviation of 1.9 meV, which is four spacings of the lower half of the modes. The modes have Bose–Einstein statistics, and the structure is frozen at every temperature. Anharmonicity, the long free paths of sound waves, any electrons' heat and a film's interfaces are left out.", "known_error": "It usually reads low, and it failed its check on films. For about 55 bulk oxide glasses at room temperature, it gave a median 0.8 of the measured value, and 0.65 to 1.1 for eight in ten. About a quarter of those were measured as diffusivities, which we multiplied by our own heat capacities. For 19 oxide and nitride films the median was 0.8 too, but that range was 0.5 to 1.6, and it predicted the changes between one laboratory's films no better than assuming none. In–Zn and In–Ga–Zn oxides read 0.45 to 0.75, and no oxide of Hf or Zr could be checked. Other temperatures are nearly unchecked, and the cold values can be much lower still, as Si₃N₄'s was at 100 K.", "cautions": ["Some of these results are doubtful; see the notes after them."], "at_300_k_w_per_m_k": 1.06, "along_x_y_and_z_at_300_k_w_per_m_k": [1.02, 1.11, 1.05], "by_temperature_w_per_m_k": {"100 K": 0.415, "150 K": 0.644, "200 K": 0.82, "250 K": 0.955, "300 K": 1.06, "400 K": 1.21, "500 K": 1.3, "600 K": 1.36}, "notes_on_the_results": {"cautions": ["In this cell, halving or doubling the Gaussian changes the value at 100 K by 11%."]}}, "dielectric_response": {"method": "Perturbation theory in r²SCAN+rVV10 by our DFT code, on a shifted 2×2×2 mesh, with the ions' part from the harmonic modes at Γ. One soft mode can dominate that part in a cell.", "known_error": "These weren't themselves checked against measurements. In 356 oxide cells both constants were a median 2% above those of a method in VASP, whose static constant erred by about 25% against measured oxides. That one was 1.6 to 1.8 times too high for five of nine films with much La or Zr, and only 0.4 to 0.6 of the four highest measured constants, those of Nb₂O₅, SrTa₂O₆, LaLuO₃ and a bismuth borate.", "electronic_dielectric_constant": 3.23, "static_dielectric_constant": 6.04, "mean_born_charges_e": {"B": 2.06, "N": -2.2, "O": -1.84, "Si": 3.29}}, "notes_on_the_results": {"caution": ["In this cell, as last relaxed in r²SCAN+rVV10 by our DFT code, boron has only two neighbours within 2 Å at 2 of 15 sites. The learned potential's fast quench often leaves such atoms, which a real glass needn't have. In r²SCAN+rVV10, cells with them typically have a harmonic mode at 1,800 to 2,100 cm⁻¹, which cells without them lack."]}, "run_times": ["r²SCAN+rVV10 relaxation, perturbation theory with a field and Allen–Feldman sums in our DFT code (100 atoms): 322 s on 16 vCPUs (AMD EPYC)."]}